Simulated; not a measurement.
{"formula": "V3O4F2", "space_group": "Pmn2_1", "property": "refractive index and optical absorption", "method": {"name": "r²SCAN+U by independent particles, moved to HSE06's gap, without excitons, local fields, phonons or spin–orbit coupling", "program": "dft", "known_error": "We have no test on magnets, and in our tests on 54 other crystals with direct gaps over 1.2 eV, it missed the refractive index measured below the gap by 3% on average."}, "notes": ["HSE06 can hold up moments and open a false gap in a compound that is really a metal, as many with one d electron or a mixed valence are.", "The onsets share the error of HSE06's gap. In our tests on seven magnetic oxides of Ti or V, HSE06's gap was 0.9 to 2.2 eV wider than the measured one.", "Coordinates of k are in the reciprocal axes of the conventional cell.", "The remaining notes are on the crystal's structure and ground state.", "In our tests on oxides, the gap in r²SCAN with a U missed measured ones by 0.5 eV on average, and was about as often too wide as too narrow.", "r²SCAN+U can choose the wrong magnetic order, or give one to a crystal that really has none."], "caution": "Some of these results are doubtful; see the notes after them.", "structure": {"cell": {"a": 3.017, "b": 4.606, "c": 13.656}, "sites": [["V", "2a", 0, 0.1911, 0], ["V", "2a", 0, 0.2548, 0.3271], ["V", "2a", 0, 0.3034, 0.6513], ["O", "2a", 0, 0.5235, 0.0913], ["O", "2a", 0, 0.5521, 0.7566], ["O", "2a", 0, 0.9292, 0.8926], ["O", "2a", 0, 0.9911, 0.5653], ["F", "2a", 0, 0.5828, 0.4273], ["F", "2a", 0, 0.9253, 0.2254]], "relaxed_in": "r²SCAN+U (U = 1 eV on V)", "starting_structure": "a calculated one from the Materials Project"}, "values": {"refractive_index_at_long_wavelengths": 2.74, "electronic_permittivity": 7.53, "refractive_index_at_589_nm": 2.83, "refractive_index_at_589_nm_by_polarisation": {"along a": 3.12, "along b": 3.15, "along c": 2.31}, "birefringence_at_long_wavelengths": 0.298, "birefringence_at_589_nm": 0.845, "abbe_number": null, "onset_of_direct_absorption_at_1_per_μm_eV": 1.69, "onset_above_band_gap_eV": 0.42, "onset_of_direct_absorption_at_10_per_μm_eV": 1.72, "direct_absorption_at_589_nm_per_μm": 34, "efficiency_of_an_ideal_solar_cell_0.5_μm_thick_by_direct_absorption_percent": 20.1}, "ground_state": {"method": "r²SCAN+U", "program": "dft", "energy_above_hull_meV_per_atom": 16, "magnetic_order": "ferromagnetic"}, "notes_on_the_results": {"notes": ["Every transition is moved up by 1.15 eV, which makes the least direct gap 1.69 eV, as in HSE06. The band gap in HSE06 is 1.27 eV, and without phonons nothing is absorbed between the two.", "The transition across r²SCAN+U's least direct gap, at a point near k = (0.23, 0.48, 0), is weak: its Kane energy 2|p|²/m is 0.11 eV, as a mean over polarisations (0.24 along a, 0.00 along b and 0.09 along c). No transition at that point up to 3.0 eV higher has a mean Kane energy of 1 eV. But absorption is strong just above that gap, so the transition across the least direct gap doesn't describe the edge.", "The polarisations' onsets lie close together: their spread, from where one reaches 1 per μm to where all do, is 0.06 eV.", "Up to 9 eV, the mean ε₂, smoothed, has peaks of 13 at 1.9 eV and 4.4 at 6.2 eV.", "Light of 589 nm lies above the direct gap, so the index there is the real part of a complex one, which we haven't tested and which can change fast with the wavelength. The mean index doesn't rise from 656 nm to 486, where it is 3.35 and 2.09, so it has no Abbe number.", "Sunlight (AM1.5G) offers 36.6 mA/cm² above the band gap of 1.27 eV, of which a film 500 nm thick on a mirror, with no reflection at its front, absorbs 22.7 by direct transitions. With only the radiative loss of a perfect absorber with that gap, a film's efficiency would be 20.1%. With so indirect a gap a real film also absorbs with a phonon's help, as silicon does, and could be far more efficient. That is as uncertain as the absorption near the edge.", "The shift exceeds the gap that it corrects, so the strength of the absorption near the edge is uncertain. Where that absorption is strong, the index is uncertain too, even at long wavelengths. In a magnet one shift for all transitions is crude, and those within an ion's own shell, which colour many such crystals, are missing.", "The remaining notes are on the crystal's structure and ground state.", "Another structure of this formula, one from the Materials Project in space group Pmn2_1 too but with its atoms arranged differently, lies 15 meV per atom below the crystal."]}, "run_times": {"this_property": ["HSE06 single point with band energies (18 atoms, 50 k-points, bands at 9 k-points, spin-polarised): 2.2 min on 16 vCPUs (AMD EPYC).", "r²SCAN+U single point with independent-particle optics, 2 runs (18 atoms, 192 k-points, spin-polarised): 58 s (1 k-point for the optics, 53 empty bands) and 14 min (76 empty bands) on 16 vCPUs (AMD EPYC).", "Together these used 4.6 vCPU-hours."]}}